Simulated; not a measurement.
{"formula": "GdPdSi", "space_group": "Pmmn", "property": "altermagnetism and spin splitting", "method": {"name": "r²SCAN", "program": "dft", "known_error": "Its classing of a given order agreed with a second analysis for all 137 antiferromagnets in our tests, so it is as sure as the calculated order and structure."}, "notes": ["These values belong to the calculated collinear order, which may well not be the real one, and another order would have others.", "The remaining notes are on the crystal's structure and ground state.", "r²SCAN can choose the wrong magnetic order in a metal."], "caution": "The crystal's structure or ground state is in some doubt; see the notes after the results.", "values": {"is_altermagnet": false, "largest_spin_moment_within_a_sphere_μB": 7.11, "best_other_order_less_best_altermagnet_meV_per_magnetic_atom": -4.8}, "structure": {"origin_choice": 2, "cell": {"a": 4.348, "b": 14.148, "c": 7.464}, "sites": [["Gd", "2a", 0.25, 0.25, 0.1991], ["Gd", "2b", 0.25, 0.75, 0.2077], ["Gd", "4e", 0.25, 0.0025, 0.2904], ["Pd", "4e", 0.25, 0.1416, 0.5764], ["Pd", "4e", 0.25, 0.5945, 0.9185], ["Si", "4e", 0.25, 0.1032, 0.9078], ["Si", "4e", 0.25, 0.6588, 0.5901]], "relaxed_in": "r²SCAN", "starting_structure": "a calculated one from the Open Quantum Materials Database"}, "ground_state": {"method": "r²SCAN", "program": "dft", "energy_above_hull_meV_per_atom": 0, "magnetic_order": "antiferromagnetic", "kind_of_order_is_decided_in_this_method": false}, "notes_on_the_results": {"notes": ["In the calculated order, spins are parallel out to 3.57 Å, and opposed in all of the Gd2–Gd3 pairs at 3.62 Å and in none of the Gd1–Gd2 pairs at 3.73 Å. An element's sites are numbered as they come in the structure. The real crystal's pattern can be another.", "It isn't an altermagnet, since an inversion takes one spin's atoms to the other's, which makes the two spins' bands the same at every k-point. Of the orders that were searched, the best altermagnet lies 4.8 meV per Gd higher. That compares the best order of each sort on the structure and k-points of the search's rougher runs, and so leaves out what each gains by relaxing.", "The remaining notes are on the crystal's structure and ground state.", "The magnetic order is undecided, since the lowest states are too close to rank with confidence."]}}